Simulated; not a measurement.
{"title": "A matched pair for the selective deposition of Mo: MoCp₂H₂, with no inhibitor, on Mo(110) and on AlN", "precursor": "MoCp₂H₂ [bis(cyclopentadienyl)dihydridomolybdenum]", "co-reactant": "H₂ [hydrogen]", "series": ["Selective deposition: each precursor, with no inhibitor, on two surfaces. The first is bare Mo(110), and the second is AlN(0001), with NH₂ on three in four of the top Al atoms and NH₃ on the rest", "Selective deposition: MoCp₂H₂ [bis(cyclopentadienyl)dihydridomolybdenum], with no inhibitor, on two surfaces. The first is bare Mo(110), and the second is each member in turn"], "method": "Plane-wave PAW DFT, on periodic slabs. Learned potentials quenched any glass and proposed the poses and paths, and r²SCAN+rVV10 refined the lowest, so it gives the structures, bond lengths and charges. The other functionals' energies are single points on those structures, with hybrids only where the slab has a gap. A lower pose or path may exist, and only a few sorts of first reaction were searched.", "known_errors": "Such calculations failed our test of whether they predict a measured selectivity. A kinetic rule, which we fixed beforehand, turned their energies into a call of growth on one surface, on the other, or with no selectivity. It was right for 22 of 50 published cases (44%), where always saying “no selectivity” is right for 25. Of the 25 selective cases it got 6 and had 3 backwards, and it called 9 of the other 25 selective. Where all the functionals agreed it was right for 19 of 38. On 24 further cases it got 11, as does that same guess. This tests the slabs, the energies and that rule together, and says nothing of any one energy's accuracy. The simpler comparisons of rates that are given here weren't tested themselves, and neither they nor the methods' agreement should be read as a forecast of whether or where a film grows. Each surface is one small, ideal patch, which is taken to stay as it is. A rate is that of the most reactive site that was found, however scarce, so a face with few such sites can seem as reactive as one with many. Steps, grain boundaries, dirt, later reactions, the precursor's decomposition in the gas and the growth of nuclei are left out, so a ratio of first steps' rates isn't a film's selectivity. This method's transition states missed our check against measurements: r²SCAN+rVV10 put 18 of 19, mostly of small molecules on silicon and metals, lower against the gas than experiments do, and was off by 0.38 eV on average (76% of their mean size, or 3.7 decades in a rate at 250 °C), and rev-vdW-DF2 by 0.30 eV (59%). A second check judged r²SCAN+rVV10's mean errors by pass marks that we fixed beforehand. Its measurements are mostly of small molecules, and its desorptions mostly of weakly bound ones, near 200 K. The 55 free-energy barriers to desorption from metals were 22% off, mostly too high, which passes, but is no better than guessing one value for all (rev-vdW-DF2 was 30% off, mostly too low, and misses). Without Au and Ag r²SCAN+rVV10's error is 32%, which would miss. The 31 on bare oxides and graphite were 18% off, which passes (rev-vdW-DF2 was 29% off, and misses). The 20 prefactors of desorption were 1.5 decades off, mostly too high, which only just passes, but is no better than guessing one value for all. The 16 free-energy barriers to a first reaction on metals were 26% off, mostly too low, which misses (rev-vdW-DF2 was 26% off, mostly too low, and misses). The 14 free-energy barriers to a layer's decomposition on metals were 51% off, mostly too high, which misses, and is no better than guessing one value for all (rev-vdW-DF2 was 50% off, and misses). The worst was four times too high, in a perfect layer that left its fragments no free site, and 3 more layers gave no value. The 10 chances that a precursor reacts at a collision were 4.2 decades off, too high in 8, which misses, and is no better than guessing one value for all (rev-vdW-DF2 was 4.0 decades off, too high in 8, and misses). About half of those references are our estimates from the dose that saturates a face, whereas the calculation is for its best site. The 12 chances that H₂ or CH₄ reacts at a collision with a metal were 1.6 decades off, too high in 12, which passes (rev-vdW-DF2 was 1.0 decades off, too high in 10, and passes). The 43 full layers' densities were 27% off, which misses. On metals the outcome was right for 42 of 43 molecules that react on heating, and 18 of 27 that leave whole, which misses. Another 5 of its slowest cases hadn't ended. No rate was checked for a precursor of Mo, Ru or Hf, on a native oxide, or for any precursor on a layer.", "definitions": "Energies are electronic ones, in eV, with no zero-point term. A binding energy, a top and a reaction energy count from the surface and the molecule apart, and are negative where they lie lower. A reaction's top is its highest saddle, or what stands in for one, and its products may lie higher still. Its barrier is that top above the whole molecule's bound state, as it's given. No barrier was searched between that state and the gas or a path's start, so the desorption barrier is taken as the binding's size. A reaction's values are those of the site where its path was followed, and its product may lie lower at another. A table of the fastest reaction's rates takes each method's own fastest at each temperature. A star marks what is bound to the surface, and ·H a molecule or ligand that has taken up a hydrogen.", "rates": {"about": "Rates are by transition-state theory, from each named method's energies on r²SCAN+rVV10's structures, with a value for each temperature. The spread is the range of the methods' logarithms. rev-vdW-DF2 and optB88-vdW are close kin, so their agreement shows little. Gases are ideal, with their translation, rigid rotation, symmetry number and spin. Calculated vibrations are r²SCAN+rVV10's harmonic ones, of the whole molecule and of the surface's light atoms that it engages. A small imaginary one counts as real, and any under 50 cm⁻¹ is raised to that. Estimated vibrations come from a rule of ours, which turns a gas's rigid motions into soft vibrations and is fitted to calculated ones, so their prefactors are only typical ones. On 919 calculated states, most of them outside that fit, it misses the free energy's thermal part by 12% on average (about 13-fold in a rate at 280 °C), and by far more with bulky ligands, so it's shifted to match a like calculated state where there is one. Every site is taken to cover 0.2 nm², to match the calculated one, to ignore its neighbours and to trap each molecule that strikes it while it's empty. Desorption follows from that by detailed balance. “At once” marks a constant over kT/h, about 10¹³ s⁻¹, where this theory fails and no spread is given. A reaction's rate is how fast an unreacted site is converted for good, if that were its only reaction. A product can fall back until its by-product leaves, or until a further step uses it up, which is assumed to take a second. Only the time that a site spends unreacted is counted, so a rate can exceed that step's. An H atom that splits off an arriving molecule on a metal is assumed not to return. The rate includes the wait for a molecule, so it can't exceed the collisions, and methods that all reach that limit may still differ on the barrier. Tunnelling, other conformers and a weakly bound molecule's free gliding are left out, so the spread isn't the whole error. These are single steps on an ideal face, and not rates of growth.", "celsius": [150, 250, 350], "pressures_Pa": {"precursor": 10, "co-reactant": 100}}, "surfaces": {"Mo(110)": {"is": "bare Mo(110)", "work_function_eV": {"r²SCAN+rVV10": 4.74}}, "AlN": {"is": "AlN(0001), with NH₂ on three in four of the top Al atoms and NH₃ on the rest", "note": "The slab is undoped, so the field of the crystal's spontaneous polarisation isn't screened by carriers. Its lowest empty level lies at its back, which narrows its gap and can take an adsorbate's electron.", "slab's_band_edges_from_the_vacuum_eV": {"r²SCAN+rVV10": {"highest_filled": -5.23, "lowest_empty": -2.35}, "HSE06-D3(BJ)": {"highest_filled": -5.87, "lowest_empty": -2.41}}}}, "precursor_on_the_clean_surfaces": {"Mo(110)": {"doubts": ["Some of these results are doubtful; see the notes after them."], "whole_molecule": {"held_by": "4 bonds between its Mo and the face's Mo, 7 bonds between its C and the face's Mo and 2 bonds between its H and the face's Mo", "shortest_distances_Å": {"its Mo to the face's Mo": 2.64, "its C to the face's Mo": 2.18, "its H to the face's Mo": 1.93}, "its_most_stretched_bond": "Mo–C, by 85%", "bader_charge_of_the_bound_molecule_e": -1.65, "binding_energy_eV": {"r²SCAN+rVV10": -3.6, "rev-vdW-DF2": -3.22, "optB88-vdW": -3.04, "spread": "0.56 eV (16%)"}, "vibrations": "calculated", "desorption": {"log10_prefactor_per_second_at_250_C": 18.3, "log10_rate_constant_per_second": {"r²SCAN+rVV10": [-25.8, -17.3, -11.6], "rev-vdW-DF2": [-21.2, -13.6, -8.5], "optB88-vdW": [-19.2, -12.0, -7.1], "spread": [6.6, 5.3, 4.5]}}}, "fastest_reaction_by_r²SCAN+rVV10_at_250_C": {"equation": "MoCp₂H₂ → MoH(C₅H₅)₂* + H*", "doubts": ["Some of these results are doubtful; see the notes after them."], "sort": "scission of its Mo–H bond", "lengths_at_its_top_Å": {"Mo–H, parting": 1.85}, "bader_charge_of_the_gas's_atoms_at_its_end_e": -1.76, "reaction_energy_eV": {"r²SCAN+rVV10": -4.38, "rev-vdW-DF2": -3.92, "optB88-vdW": -3.73, "spread": "0.65 eV (15%)"}, "vibrations": "calculated", "log10_prefactor_per_second_at_250_C": 12.9, "notes_on_the_results": {"doubts": ["Another proposed path, which might be lower, came to nothing in DFT.", "Its saddle is very loose, or another motion's."]}}, "log10_rate_of_the_fastest_reaction_per_site_per_second": {"r²SCAN+rVV10": [4.2, 4.2, 4.1], "rev-vdW-DF2": [4.2, 4.2, 4.1], "optB88-vdW": [4.2, 4.2, 4.1], "spread": [0.0, 0.0, 0.0]}, "other_reactions": [{"equation": "MoCp₂H₂ → C₁₀H₁₁Mo* + H*, by C–H scission", "r²SCAN+rVV10": {"reaction_energy_eV": -3.77}}], "notes_on_the_results": {"doubts": ["The bound molecule has a bond far longer than in the gas (Mo–C, by 85%), so it's only loosely called whole. Its binding, and the barriers that count from it, are those of a molecule that has already opened or partly come apart."]}}}, "co_reactant_on_the_clean_surface": {"Mo(110)": {"whole_molecule": {"held_by": "2 bonds between its H and the face's Mo", "shortest_distances_Å": {"its H to the face's Mo": 1.88}, "its_most_stretched_bond": "H–H, by 17%", "bader_charge_of_the_bound_molecule_e": -0.17, "binding_energy_eV": {"r²SCAN+rVV10": -0.5, "rev-vdW-DF2": -0.4, "optB88-vdW": -0.35, "spread": "0.15 eV (30%)"}, "vibrations": "calculated", "desorption": {"log10_prefactor_per_second_at_250_C": 14.5, "log10_rate_constant_per_second": {"r²SCAN+rVV10": [9.2, 10.2, 10.9], "rev-vdW-DF2": [10.3, 11.1, 11.7], "optB88-vdW": [10.9, 11.6, 12.1], "spread": [1.7, 1.4, 1.2]}}}, "fastest_reaction_by_r²SCAN+rVV10_at_250_C": {"equation": "H₂ → H* + H*", "sort": "scission of its H–H bond", "lengths_at_its_top_Å": {"H–H, parting": 1.06}, "bader_charge_of_the_gas's_atoms_at_its_end_e": -0.98, "barrier_eV": {"r²SCAN+rVV10": 0.05, "rev-vdW-DF2": 0.07, "optB88-vdW": 0.08, "spread": "0.03 eV"}, "top_eV": {"r²SCAN+rVV10": -0.45, "rev-vdW-DF2": -0.34, "optB88-vdW": -0.27, "spread": "0.18 eV (40%)"}, "reaction_energy_eV": {"r²SCAN+rVV10": -1.62, "rev-vdW-DF2": -1.41, "optB88-vdW": -1.33, "spread": "0.29 eV (18%)"}, "vibrations": "calculated"}, "log10_rate_of_the_fastest_reaction_per_site_per_second": {"r²SCAN+rVV10": [6.3, 6.2, 6.2], "rev-vdW-DF2": [6.3, 6.2, 6.1], "optB88-vdW": [6.2, 6.2, 6.1], "spread": [0.1, 0.0, 0.1]}}}, "co_reactant_on_what_the_precursor_leaves_at_250_C": {"AlN": {"the_fragment": "It's the product of N–H* + MoCp₂H₂ → N–MoH₂(C₅H₅)* + CpH. The fragment is taken as given. That first reaction has doubts of its own. An atom that is called the face's may be the fragment's.", "cell": "1.00 nm², 156 atoms before the gas, 1×1 k-points and 510 eV", "doubts": ["Some of these results are doubtful; see the notes after them."], "whole_molecule": {"held_by": "no bond or hydrogen bond, going by distances", "shortest_distances_Å": {"its H to the face's H": 2.42}, "bader_charge_of_the_bound_molecule_e": -0.01, "binding_energy_eV": {"r²SCAN+rVV10": -0.09, "rev-vdW-DF2": -0.08, "optB88-vdW": -0.11, "HSE06-D3(BJ)": -0.1, "spread": "0.03 eV"}, "vibrations": "calculated", "desorption": {"log10_prefactor_per_second_at_250_C": 13.0, "log10_rate_constant_per_second": {"r²SCAN+rVV10": ["at once", 13.0, 13.0], "rev-vdW-DF2": ["at once", "at once", 13.0], "optB88-vdW": [12.8, 12.8, 12.8], "HSE06-D3(BJ)": [12.8, 12.9, 12.9], "spread": [null, null, 0.2]}}}, "fastest_reaction_by_r²SCAN+rVV10_at_250_C": {"equation": "MoH₂(C₅H₅)* + H₂ → MoH₃* + CpH", "doubts": ["Some of these results are doubtful; see the notes after them."], "sort": "transfer of its hydrogen to the fragment's C₅H₅", "lengths_at_its_top_Å": {"H–H, parting": 2.01, "H–C, forming": 1.46, "Mo–H, forming": 1.67}, "barrier_eV": {"r²SCAN+rVV10": 1.28, "rev-vdW-DF2": 1.22, "optB88-vdW": 1.33, "HSE06-D3(BJ)": 1.34, "spread": "0.12 eV (9%)"}, "top_eV": {"r²SCAN+rVV10": 1.19, "rev-vdW-DF2": 1.14, "optB88-vdW": 1.22, "HSE06-D3(BJ)": 1.24, "spread": "0.10 eV (8%)"}, "reaction_energy_with_the_by_product_in_the_gas_eV": {"r²SCAN+rVV10": 2.18, "rev-vdW-DF2": 2.49, "optB88-vdW": 2.46, "HSE06-D3(BJ)": 1.94, "spread": "0.55 eV (25%)"}, "desorption_barrier_of_the_by_product_eV": {"r²SCAN+rVV10": 2.32, "rev-vdW-DF2": 2.59, "optB88-vdW": 2.52, "HSE06-D3(BJ)": 2.07, "spread": "0.52 eV (22%)"}, "vibrations": "calculated", "log10_prefactor_per_second_at_250_C": 9.9, "notes_on_the_results": {"doubts": ["By r²SCAN+rVV10 at 250 °C its product mostly falls back, so its rate rests on the assumed further step, and would be higher if that is quicker.", "A stretch of its way has no located saddle, and a higher one may lie there.", "The total spin changes on its way, and that crossing wasn't calculated."]}}, "log10_rate_of_the_fastest_reaction_per_site_per_second": {"r²SCAN+rVV10": [-12.0, -10.3, -8.6], "rev-vdW-DF2": [-11.5, -10.7, -10.5], "optB88-vdW": [-12.5, -11.0, -10.6], "HSE06-D3(BJ)": [-12.7, -9.9, -7.7], "spread": [1.2, 1.1, 2.9]}, "notes_on_the_results": {"doubts": ["D3's coefficients for Mo switch near these structures, by a step of about 0.11 eV for each such atom, so HSE06-D3(BJ)'s values are less sure."]}}}, "comparison": {"about": "These are calculated steps on ideal slabs, and no forecast of whether or where a film grows, even where the methods agree. A rule that we built on such steps called 22 of 50 published cases of selective deposition rightly (44%), where always saying “no selectivity” gets 25. What follows comes from the same states as the rates above. The precursor's uptake is how often an empty site gains it for at least a second. Where the bound molecule stays that long, every collision is assumed to count, less any that a calculated saddle before that state turns back. Otherwise it's the collisions times the chance of its likeliest reaction that leaves its central atom there. It has a range where a product can fall back or carry that atom off, or where the whole molecule, if it ignored its neighbours, would fill most sites but leaves within a second, as the further step that uses that state up takes a second or no time. Where r²SCAN+rVV10 has a by-product leave within that second, its calculated exit is the further step, and gives no range.", "log10_of_the_precursor's_uptake_on_Mo(110)_over_that_on_AlN": {"rev-vdW-DF2": [34.7, 28.9, 25.0], "optB88-vdW": [32.1, 26.8, 23.2]}, "at_250_C": "By r²SCAN+rVV10, on Mo(110) the precursor binds by 3.6 eV and stays, and is assumed to be taken up at every collision, which is an upper limit, as any barrier on its way in is left out. On Mo(110) its bound state already has a bond far longer than in the gas, and so is partly reacted. On AlN the precursor is taken up by reacting (N–H* + MoCp₂H₂ → N–MoH₂(C₅H₅)* + CpH), at under 10^-10 s⁻¹. Its calculated uptake is at least tenfold faster on Mo(110) by all 3 methods."}, "run_times": {"about": "Measured hours of all the calculations that this pair draws on, most of which other records share. A card is a GPU.", "programs": ["dft", "dft", "PET-MAD-S 1.6.0", "simple-dftd3 1.7"], "r²SCAN+rVV10": {"core_hours": 981.09}, "rev-vdW-DF2": {"core_hours": 59.22}, "optB88-vdW": {"core_hours": 39.17}, "HSE06-D3(BJ)": {"core_hours": 18.39, "card_hours": 0.01}, "ωB97M-V": {"core_hours": 7.04, "card_hours": 0.01}, "searches, and other runs": {"core_hours": 259.69, "card_hours": 0.21}}}